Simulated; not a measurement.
{"formula": "NaYCr2O8", "space_group": "I-4m2", "property": "band gap under pressure", "method": {"name": "r²SCAN, from cells of slightly less and more volume with the shape and atoms relaxed, at 0 K", "program": "dft", "known_error": "In our tests of r²SCAN on nine mostly stiff crystals without moments, the gap's dE/d ln V was on average 1.0 eV from the measured one and its dE/dP 7 meV per GPa, though a soft crystal's error per GPa can be many times that."}, "notes": ["The remaining notes are on the crystal's structure and ground state.", "The gap in r²SCAN is typically 20 to 30% too narrow, by our tests."], "caution": "Some of these results are doubtful; see the notes after them.", "structure": {"cell": {"a": 7.151, "c": 6.178}, "sites": [["Na", "2a", 0, 0, 0], ["Y", "2c", 0, 0.5, 0.25], ["Cr", "2b", 0, 0, 0.5], ["Cr", "2d", 0, 0.5, 0.75], ["O", "8i", 0.1859, 0, 0.655], ["O", "8i", 0.322, 0, 0.0827]], "relaxed_in": "r²SCAN", "starting_structure": "a calculated one from the Alexandria database"}, "values": {"gap_slope_with_pressure_meV_per_GPa": -8.5, "gap_slope_with_log_volume_eV": 0.72, "least_direct_gap_slope_with_log_volume_eV": 0.72, "hydrostatic_bulk_modulus_GPa": 84.6}, "ground_state": {"method": "r²SCAN", "program": "dft", "energy_above_hull_meV_per_atom": 0, "band_gap_eV": 2.44, "magnetic_order": "none"}, "notes_on_the_results": {"notes": ["With 2% less and more volume (steps of 0.02 in ln V), and the shape and atoms relaxed, the pressure changes by +1.79 and −1.59 GPa, which is a bulk modulus of 84.6 GPa. Each 1% of volume changes a by 0.40% and c by 0.19%.", "The r²SCAN gap changes by −15 meV when squeezed and by +14 meV when stretched, so dE/d ln V is 0.72 eV and dE/dP is −8.5 meV per GPa.", "The gap stays direct, so the least direct gap has nearly the same slope.", "A slope of under 1 eV in the volume is within the method's error, so even its sign is unsure."]}, "run_times": {"this_property": ["r²SCAN relaxation in a fixed cell, 5 runs (12 atoms, 256 k-points): from 6 s (1 step) to 16 s (2 steps) on 16 vCPUs (Intel Xeon), summing to 61 s.", "r²SCAN single point with band energies, 3 runs (12 atoms, 4×4×4 k-mesh, bands at 38 k-points): 16 s each on 4 vCPUs (Intel Xeon), summing to 48 s.", "Together these used 19 vCPU-minutes."]}}